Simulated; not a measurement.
{"formula": "NiPtZn", "space_group": "Amm2", "property": "Bader charges", "method": {"name": "r²SCAN, with Bader's analysis of the density", "program": "our DFT code", "known_error": "In our tests on over 100 crystals, our DFT code's and VASP's mean charges of an element differed by 0.01 e in the median, and by about 0.3 e at most, in perchlorates, where our DFT code's match a calculation with all the electrons."}, "notes": ["Sites are numbered by element in the order of the structure's list, and are given only where an element's atoms differ by 0.05 e or more.", "A Bader charge is not an oxidation state: in a salt it's usually smaller, and in an alloy it also counts how the atoms share the space.", "Our own script averages the atoms' charges, and gives any maximum of the density on a bond between two like atoms of a non-metal or metalloid to those atoms.", "Electrons between the atoms, as in an electride, count as an atom's unless the density has a maximum there.", "The values leave out spin–orbit coupling."], "caution": "The crystal's structure or ground state is in some doubt; see the notes after the results.", "structure": {"cell": {"a": 3.719, "b": 3.732, "c": 11.262}, "sites": [["Ni", "2a", 0, 0, 0], ["Ni", "2a", 0, 0, 0.3383], ["Pt", "2b", 0.5, 0, 0.1634], ["Pt", "2b", 0.5, 0, 0.8442], ["Zn", "2a", 0, 0, 0.6734], ["Zn", "2b", 0.5, 0, 0.5]], "relaxed_in": "r²SCAN", "starting_structure": "a calculated one from the Alexandria database"}, "values": {"mean_charges_e": {"Ni": 0.15, "Pt": -0.69, "Zn": 0.54}, "charges_of_unlike_sites_e": {"Ni1": 0.13, "Ni2": 0.18, "Pt1": -0.72, "Pt2": -0.66, "Zn1": 0.58, "Zn2": 0.49}, "mean_basin_volumes_Å3": {"Ni": 11.0, "Pt": 17.6, "Zn": 10.4}}, "ground_state": {"method": "r²SCAN", "program": "our DFT code", "energy_above_hull_meV_per_atom": 97, "magnetic_order": "ferromagnetic", "kind_of_order_is_decided_in_this_method": false}, "notes_on_the_results": {"notes": ["The remaining notes are on the crystal's structure and ground state.", "The magnetic order is undecided, since the lowest states are too close to rank with confidence. DFT often gives a metal weak moments that the real one lacks, so this one's may not be real."]}, "run_times": {"this_property": ["Our DFT code, r²SCAN single point with Bader charges (6 atoms, 1,344 k-points, spin-polarised): 86 s on 16 vCPUs (Intel Xeon)."]}}